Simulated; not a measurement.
{"formula": "CaScP", "space_group": "I4/mmm", "property": "plasma frequency and Fermi velocity", "method": {"name": "r²SCAN", "program": "The DFT code and BoltzTraP2 26.3.1", "known_error": "In our tests on 28 metals, its plasma frequencies missed the measured ones by 13% in the median and were mostly too high, most of all in the magnets Fe and FeSn, at 1.7 and 2.6 times the measured."}, "notes": ["BoltzTraP2 interpolated the bands from 161 irreducible k-points. The sums over the Fermi surface are at 300 K, without spin–orbit coupling. The plasma frequency is Drude's, unscreened. All electrons are taken to have one mean free path λ, which isn't calculated. Correlations that make electrons heavier are left out.", "These are the figures of the magnetic order that is given, and can change much with that order.", "The remaining notes are on the crystal's structure and ground state.", "r²SCAN can give a metal moments that are too large, or that the real one lacks, and can choose the wrong order."], "caution": "The crystal's structure or ground state is in some doubt; see the notes after the results.", "values": {"plasma_frequency_eV": 2.71, "rms_fermi_velocity_1e5_m_per_s": 3.65, "resistivity_times_mean_free_path_1e-16_ohm_m2": 26.6, "lowest_plasma_frequency_eV": 1.21, "highest_plasma_frequency_eV": 3.2, "resistivity_times_mean_free_path_along_best_axis_1e-16_ohm_m2": 19.3, "resistivity_times_mean_free_path_along_worst_axis_1e-16_ohm_m2": 107, "spin_polarisation_of_current_percent": 35}, "structure": {"cell": {"a": 4.232, "c": 14.983}, "sites": [["Ca", "4e", 0, 0, 0.1767], ["Sc", "4c", 0, 0.5, 0], ["P", "4e", 0, 0, 0.375]], "relaxed_in": "r²SCAN", "starting_structure": "a calculated one from the Alexandria database"}, "ground_state": {"method": "r²SCAN", "program": "dft", "energy_above_hull_meV_per_atom": 55, "magnetic_order": "ferromagnetic", "kind_of_order_is_decided_in_this_method": false}, "notes_on_the_results": {"notes": ["The plasma frequency is 3.20 eV in the ab plane and 1.21 along c, with a root mean square of 2.71.", "The resistivity times λ is 19.3 × 10⁻¹⁶ Ω m² in the ab plane and 107 along c, with a harmonic mean of 26.6.", "The mean plasma frequency is 2.22 eV for the majority spin and 1.55 eV for the minority spin, which add in squares. In these sums the two spins have 0.33 and 0.14 states per eV and atom, with root-mean-square velocities of 3.55 and 3.86 × 10⁵ m/s. With one relaxation time, the current's spin polarisation is 35%, in favour of the majority spin.", "The remaining notes are on the crystal's structure and ground state.", "The magnetic order is undecided, since the lowest states are too close to rank with confidence."]}, "run_times": {"this_property": ["r²SCAN single point with band energies, 3 runs (6 atoms, 784 k-points, spin-polarised): from 12 s (bands at 161 k-points) to 16 s (bands at 320 k-points) on 16 vCPUs, summing to 44 s.", "BoltzTraP2, band interpolation and Boltzmann transport, 2 runs (6 atoms, 9 bands): 5 s (60 irreducible k-points) and 6 s (161 irreducible k-points) on 4 vCPUs (Intel Xeon).", "Together these used 12 vCPU-minutes."]}}